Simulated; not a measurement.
{"formula": "Zr2Ni2GaBi", "space_group": "I-42d", "property": "refractive index and optical absorption", "method": {"name": "r²SCAN by independent particles, moved to HSE06's gap, without excitons, local fields, phonons or spin–orbit coupling", "program": "dft", "known_error": "In our tests on 54 crystals with direct gaps over 1.2 eV, it missed the refractive index measured below the gap by 3% on average, while Abbe numbers were about a quarter too high, and absorption near the edge was often only half the measured."}, "notes": ["If p, d or f levels of Bi form a band edge, spin–orbit coupling mixes them, which can brighten a weak or forbidden transition, though not one that parity forbids.", "The onsets share the error of HSE06's gap. In our tests on eight compounds of Cr, Fe, Co or Ni without moments, HSE06's gap was always wider than the measured one, by 0.5 to 2.3 eV, about as much as it lay above plain r²SCAN's.", "The remaining notes are on the crystal's structure and ground state.", "In an intermetallic compound, boride, carbide or silicide of a transition metal, the gap in r²SCAN can be too wide as well as too narrow."], "values": {"refractive_index_at_long_wavelengths": 4.6, "electronic_permittivity": 21.1, "refractive_index_at_589_nm": 4.63, "refractive_index_at_589_nm_by_polarisation": {"across c": 4.52, "along c": 4.84}, "birefringence_at_long_wavelengths": 0.01, "birefringence_at_589_nm": 0.319, "abbe_number": null, "onset_of_direct_absorption_at_1_per_μm_eV": 0.9, "onset_above_band_gap_eV": 0.31, "onset_of_direct_absorption_at_10_per_μm_eV": 1.34, "direct_absorption_at_589_nm_per_μm": 46, "efficiency_of_an_ideal_solar_cell_0.5_μm_thick_by_direct_absorption_percent": 15.2}, "structure": {"cell": {"a": 6.074, "c": 12.105}, "sites": [["Zr", "8c", 0, 0, 0.2413], ["Ni", "8d", 0.2399, 0.25, 0.125], ["Ga", "4a", 0, 0, 0], ["Bi", "4b", 0, 0, 0.5]], "relaxed_in": "r²SCAN", "starting_structure": "a calculated one from the Open Quantum Materials Database"}, "ground_state": {"method": "r²SCAN", "program": "dft", "energy_above_hull_meV_per_atom": 0, "magnetic_order": "none"}, "notes_on_the_results": {"notes": ["Every transition is moved down by 0.03 eV, which makes the least direct gap 0.59 eV, as in HSE06. That is also its band gap.", "The transition across r²SCAN's least direct gap, at Γ, is forbidden or nearly so: its Kane energy 2|p|²/m is under 0.01 eV. The first transition at that point whose mean Kane energy is 1 eV or more lies 1.69 eV higher.", "Direct absorption that is under 1 per μm, but can still matter in a thick piece, begins at the least direct gap of 0.59 eV.", "The polarisations' onsets lie close together: their spread, from where one reaches 1 per μm to where all do, is 0.01 eV.", "Up to 8 eV, the mean ε₂, smoothed, has a peak of 27 at 3.2 eV.", "Light of 589 nm lies above the direct gap, so the index there is the real part of a complex one, which we haven't tested and which can change fast with the wavelength. The mean index doesn't rise from 656 nm to 486, where it is 4.91 and 4.56, so it has no Abbe number.", "Sunlight (AM1.5G) offers 62.6 mA/cm² above the band gap of 0.59 eV, of which a film 500 nm thick on a mirror, with no reflection at its front, absorbs 51.8. With only the radiative loss of a perfect absorber with that gap, a film's efficiency would be 15.2%."]}, "run_times": {"this_property": ["HSE06 single point with band energies (12 atoms, 75 k-points, bands at 6 k-points): 62 s on 16 vCPUs (AMD EPYC).", "r²SCAN single point with independent-particle optics, 2 runs (12 atoms, 147 k-points): 35 s (1 k-point for the optics, 57 empty bands) and 12 min (85 empty bands) on 4 vCPUs (AMD EPYC).", "Together these used 67 vCPU-minutes."]}}